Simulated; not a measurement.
{"formula": "SrGeO3", "space_group": "P-1", "property": "point defect", "of": {"defect": "interstitial H"}, "method": {"name": "DD-RSH-CAM supercell at one k-point, with the atoms held where r²SCAN left them after a search in PBEsol, and corrected for its size", "program": "VASP 6.6.1, with our DFT code for the band gap and the permittivities, and pydefect 0.10.1 for the correction", "known_error": "Hydrogen's levels were 0.13 eV from measured ones on average in eight semiconductors, though in wide gaps it came out deep where a shallow state is also seen."}, "notes": ["Charges from +1 to −1 were calculated, in a supercell of 120 atoms whose images lie 11.7 Å apart. There, at one mean-value k-point, away from Γ, VASP relaxed ten defect structures with PBEsol, and then, with r²SCAN, the best at each charge that the defect held. A relaxation stops, often at its first step in the second functional, once it is predicted to gain under 4 meV more in the first or 8 meV in the second, and that gain is counted. One that runs out of steps may have up to 50 meV left. The size correction (after Kumagai and Oba) uses a static permittivity of 8.2 to 10.4 by axis.", "Only its likeliest places were calculated, so a lower one may have been missed. Only the nearest neighbours are listed, so longer bonds may be left out.", "In our tests on nine oxides of Zn, Cd or main-group metals, DD-RSH-CAM's gap was always wider than the measured one, by 0.7 eV on average. So this gap may be too wide, and levels may lie nearer one edge or both than is given.", "The remaining notes are on the crystal's structure and ground state.", "The gap in r²SCAN is typically 20 to 30% too narrow, by our tests."], "caution": "Some of these results are doubtful; see the notes after them.", "structure": {"cell": {"a": 8.664, "b": 9.956, "c": 11.178, "alpha": 73.93, "beta": 89.95, "gamma": 77.87}, "sites": [["Sr", "2i", 0.0681, 0.1484, 0.1562], ["Sr", "2i", 0.1011, 0.1488, 0.5155], ["Sr", "2i", 0.2483, 0.4979, 0.0105], ["Sr", "2i", 0.2486, 0.5023, 0.5087], ["Sr", "2i", 0.4153, 0.8501, 0.3371], ["Sr", "2i", 0.4237, 0.8425, 0.9858], ["Ge", "2i", 0.0032, 0.4952, 0.7507], ["Ge", "2i", 0.1056, 0.7909, 0.2165], ["Ge", "2i", 0.2406, 0.2034, 0.861], ["Ge", "2i", 0.2546, 0.7949, 0.7108], ["Ge", "2i", 0.4, 0.2037, 0.359], ["Ge", "2i", 0.4972, 0.5068, 0.7487], ["O", "2i", 0.0037, 0.5866, 0.86], ["O", "2i", 0.0426, 0.4141, 0.4035], ["O", "2i", 0.0774, 0.8963, 0.635], ["O", "2i", 0.0903, 0.1094, 0.8434], ["O", "2i", 0.1234, 0.6265, 0.178], ["O", "2i", 0.1308, 0.7631, 0.3757], ["O", "2i", 0.1849, 0.3684, 0.7403], ["O", "2i", 0.2308, 0.8965, 0.1409], ["O", "2i", 0.2436, 0.76, 0.8708], ["O", "2i", 0.2507, 0.2393, 0.0035], ["O", "2i", 0.2732, 0.1024, 0.3294], ["O", "2i", 0.3148, 0.6288, 0.6745], ["O", "2i", 0.3675, 0.2398, 0.5009], ["O", "2i", 0.3836, 0.3672, 0.2382], ["O", "2i", 0.4015, 0.8937, 0.6467], ["O", "2i", 0.42, 0.0971, 0.8444], ["O", "2i", 0.4539, 0.5865, 0.3588], ["O", "2i", 0.4949, 0.4154, 0.903]], "relaxed_in": "r²SCAN", "starting_structure": "a measured one from the Crystallography Open Database"}, "values": {"host_band_gap_eV": 7.44, "stable_charges": [1, -1], "transition_levels": [{"charges": "+1/-1", "above_valence_band_eV": 5.7, "below_conduction_band_eV": 1.74}]}, "ground_state": {"method": "r²SCAN", "program": "our DFT code", "energy_above_hull_meV_per_atom": 0, "magnetic_order": "none"}, "notes_on_the_results": {"notes": ["VASP then ran DD-RSH-CAM on three of the defect's structures and on the perfect cell, with the atoms held. Those are the states that were stable in r²SCAN or might become so, and the hybrid hasn't tested any other charge. The valence-band top is the perfect cell's highest level, moved by r²SCAN's step from its k-point to the true top, and the gap of 7.4 eV is DD-RSH-CAM's by our DFT code. DD-RSH-CAM's share of exact exchange falls from 100% at short range to 33% at long range, which is the inverse of the crystal's electronic permittivity, and is half way between at 0.4 Å.", "As the Fermi level rises through the gap, the defect's charge goes from +1 to −1. (+1/−1) lies 5.70 eV above the valence-band top and 1.74 eV below the conduction-band bottom. It takes more than one electron at once (negative U), and there the charge 0 lies 1.05 eV higher.", "Counting from the valence-band top, the study from r²SCAN's energies, in HSE06's gap of 5.2 eV, has (+1/−1) at 3.98 eV. That puts (+1/−1) 1.27 eV below HSE06's conduction-band bottom.", "At a charge of +1, it has 1 O at 1.09 Å. At a charge of −1, it has 1 Ge at 1.59 Å and 1 Sr at 2.40 Å, and one O atom has moved 1.1 Å away from it.", "At a charge of −1, DD-RSH-CAM leaves a force of 1.3 eV/Å, net of any in the perfect cell, on an atom, so that state might gain up to some tenths of an eV by relaxing."]}, "run_times": {"this_property": ["Our DFT code, r²SCAN DFPT permittivity and Born charges with their ground state (60 atoms, 12 k-points, further k-points of its own for the field's response): 2.1 min on 16 vCPUs (Intel Xeon).", "Our DFT code, RPA@r²SCAN dielectric matrix at one q-point with its ground state (60 atoms, 1 k-point, 3,772 empty bands, 100 eV screening cutoff): 3.3 min on 16 vCPUs (AMD EPYC).", "Our DFT code, DD-RSH-CAM single point (60 atoms, 8 k-points): 8.8 min on 32 vCPUs (Intel Xeon).", "Our DFT code, DD-RSH-CAM's screened stand-in single point with band energies (60 atoms, 8 k-points, bands at 1 k-point): 11 min on 32 vCPUs (Intel Xeon).", "Our DFT code, r²SCAN single point (60 atoms, 12 k-points): 23 s on 4 vCPUs (Intel Xeon 6975P-C).", "Our DFT code, HSE06 single point with band energies (60 atoms, 8 k-points, bands at 1 k-point): 7.6 min on 32 vCPUs (Intel Xeon).", "Our DFT code, r²SCAN single point with band energies (60 atoms, 24 k-points, bands at 4 k-points): 90 s on 4 vCPUs (Intel Xeon 6975P-C).", "Our DFT code, r²SCAN DFPT Γ-point phonons, permittivity and Born charges with their ground state (60 atoms, 12 k-points, further k-points of its own for the field's response): 6.8 min on 16 vCPUs (AMD EPYC).", "pydefect, finite-size charge corrections, 16 runs: 2 to 4 s each on 4 vCPUs, summing to 40 s.", "Its runs, timed or not, include those on the perfect crystal, and the semilocal search for the defect's structures."]}}